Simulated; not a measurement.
{"formula": "NbCr2", "space_group": "Fd-3m", "property": "relaxed structure and ground state", "method": {"name": "PBE", "program": "VASP 6.6.1", "in_general": "The crystal is relaxed with density functional theory in VASP, a plane-wave PAW code, using PBE, a GGA functional, with spin. DFT starts from a learned potential's guess (PET-MAD or PET-OMat) where that lies near the starting structure, and from the starting structure too where the guess goes far. A few collinear magnetic orders are tried wherever a moment survives, and the relaxation keeps the starting symmetry unless such an order lowers it. All this is at 0 K, for perfectly ordered crystals, without zero-point energy, spin–orbit coupling, a Hubbard U or long-range dispersion forces. VASP gives the energies, forces and stresses, and our own optimiser moves the atoms and the cell, with the stress corrected for the finite cutoff."}, "values": {"volume_Å3_per_atom": 13.98, "density_g_per_cm3": 7.8, "formation_energy_eV_per_atom": -0.035, "band_gap_eV": 0.0, "magnetic_order": "none"}, "structure": {"origin_choice": 2, "cell": {"a": 6.949}, "sites": [["Nb", "8a", 0.125, 0.125, 0.125], ["Cr", "16d", 0.5, 0.5, 0.5]], "relaxed_in": "PBE", "starting_structure": "a measured one from the Crystallography Open Database", "before_relaxation": {"space_group": "Fd-3m", "origin_choice": 2, "cell": {"a": 6.974}, "sites": [["Nb", "8a", 0.125, 0.125, 0.125], ["Cr", "16d", 0.5, 0.5, 0.5]]}}, "measured": ["Measured at an unlisted temperature: a = 6.974 Å (Izvestiya Akademii Nauk SSSR, Neorganicheskie Materialy 1, 2205, 1965; COD 1524739). The relaxed volume is 1.1% smaller."], "notes_on_the_results": {"notes": ["Relaxed NbCr₂: space group Fd-3m, 6 atoms in the primitive cell, 13.98 Å³ per atom, 7.80 g/cm³", "Neighbours: Nb has 12 Cr at 2.88 Å and 4 Nb at 3.01 Å. Cr has 6 Cr at 2.46 Å and 6 Nb at 2.88 Å [icosahedron].", "Formation energy: −0.035 eV per atom, from bcc Nb (space group Im-3m) and antiferromagnetic bcc Cr (space group Im-3m).", "Magnetism: no moments. No lower state came from starting with parallel or opposed spins.", "Band gap (PBE): none, so it is a metal. The density of states at the Fermi level, averaged over about 0.1 eV, is 1.18 per eV per atom."]}, "run_times": {"this_calculation": ["VASP, PBE single point, 15 runs: from 23 s (6 atoms, 432 k-points, light settings) to 7.3 min (12 atoms, 108 k-points, spin-polarised, light settings) on 16 vCPUs, summing to 31 min.", "The learned potential PET-OMat, finite-difference Hessian to precondition DFT's relaxation (6 atoms): 10 s on 4 vCPUs (AMD EPYC).", "VASP, PBE relaxation (6 atoms, 6×6×6 k-mesh, 2 steps): 36 s on 16 vCPUs (Intel Xeon).", "VASP, PBE single point with band energies (6 atoms, 8×8×8 k-mesh, bands at 68 k-points): 56 s on 16 vCPUs (AMD EPYC).", "Together these used 8.6 vCPU-hours."]}}